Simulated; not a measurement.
{"formula": "NaFe(SeO3)2", "space_group": "Pnma", "property": "magnetic ground state among collinear orders", "method": {"name": "r²SCAN+U (U = 2.5 eV on Fe)", "program": "dft", "known_error": "On oxides and halides with a U in our tests, it told rightly whether a magnet has a net moment or is an antiferromagnet in 158 of 184, missed measured ordered moments by 0.3 μB on average, and gave an order to 10 of 11 that really have none. Its competing phases and elements may have used any of our builds. Put on one zero, their energies agreed within 0.13 meV per atom in nine of ten, but about one magnetic run in fifty ended in another state."}, "notes": ["The moments are spins alone, and a site's is that within a sphere whose radius is about 0.4 of its atom's shortest bond.", "A label such as O1 counts that element's sites, in the structure's order.", "In our tests on oxides, the gap in r²SCAN with a U missed measured ones by 0.5 eV on average, and was about as often too wide as too narrow."], "caution": "Some of these results are doubtful; see the notes after them.", "structure": {"cell": {"a": 12.56, "b": 5.383, "c": 7.939}, "sites": [["Na", "4c", 0.1104, 0.25, 0.0129], ["Fe", "4c", 0.3994, 0.25, 0.201], ["Se", "4c", 0.2075, 0.25, 0.4927], ["Se", "4c", 0.4315, 0.25, 0.7883], ["O", "4c", 0.3386, 0.25, 0.4374], ["O", "4c", 0.4795, 0.25, 0.9878], ["O", "8d", -0.0005, 0.0086, 0.8002], ["O", "8d", 0.2111, 0.0022, 0.6268]], "relaxed_in": "r²SCAN+U (U = 2.5 eV on Fe)", "starting_structure": "a calculated one from the Materials Project"}, "values": {"magnetic_order": "antiferromagnetic", "kind_of_order_is_decided_in_this_method": true, "net_moment_μB_per_formula_unit": 0.0, "site_moments_μB": {"Fe": [4.0, -4.0], "O1": [0.05, -0.05], "O2": [0.1, -0.1], "O3": [0.08, -0.08], "O4": [0.07, -0.07]}, "list_of_orders": [{"order": "the ground state's order (spins opposed in none of the Fe–Fe pairs at 4.88 Å, none at 6.01 Å, all at 6.09 Å and all at 6.33 Å)", "energy_meV_per_magnetic_atom": -13.8}, {"order": "spins opposed in all of the Fe–Fe pairs at 4.88 Å, all at 6.01 Å, all at 6.09 Å and none at 6.33 Å", "energy_meV_per_magnetic_atom": -13.3}, {"order": "spins opposed in half of the Fe–Fe pairs at 4.88 Å, half at 6.01 Å, half at 6.09 Å and none at 6.33 Å", "energy_meV_per_magnetic_atom": -11.7}, {"order": "spins opposed in half of the Fe–Fe pairs at 4.88 Å, half at 6.01 Å, half at 6.09 Å and half at 6.33 Å", "energy_meV_per_magnetic_atom": -11.6}, {"order": "parallel spins", "energy_meV_per_magnetic_atom": 0}]}, "ground_state": {"method": "r²SCAN+U", "program": "dft", "energy_above_hull_meV_per_atom": 0}, "notes_on_the_results": {"notes": ["By their coarse meshes of k-points, the list's energies can be several meV off.", "Spins are parallel out to 6.01 Å, and opposed in all of the Fe–Fe pairs at 6.09 Å and in all at 6.33 Å. The spins form (100) layers 2.5 to 3.8 Å apart, two up and two down.", "This is the lowest state found from 11 collinear starts. The list's distances and energies, per Fe, are from rougher runs with fewer k-points, on the structure relaxed from parallel spins. With the full k-points, and relaxed only where that promised a gain, this state lies 13.8 meV per Fe below parallel spins. Relaxing this order promised next to no gain, so its structure is the one to which the parallel start relaxed. The list leaves out further states, from −11.6 up."]}}